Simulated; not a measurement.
{"formula": "Zr5Bi", "space_group": "Cmmm", "property": "orbital make-up of the electronic states", "method": {"name": "r²SCAN, with Löwdin's projections of the states", "program": "our DFT code", "known_error": "In our tests on 61 crystals, our DFT code and VASP agreed within 0.05 eV on a centre and 1 point on a share nine times in ten, but another choice of orbitals often changes a share by 10 to 60% of itself, and typically moves a centre by 0.1 eV, or by 0.3 for an early metal's d and 0.7 for a metal's p."}, "notes": ["Our DFT code projects the states on free atoms' orbitals, made orthogonal by Löwdin's method, and our own script averages over energy, so counts and shares are approximate.", "A shell's centre is the mean energy of the middle 80% of its filled states, over all its element's atoms, and its marks are the means around their 10% and 90% points. Its count includes its share of the bonds, so a formally empty shell has one too.", "Energies are from the Fermi level, and states are counted down to −17 eV. A shell may have gaps between its marks, so its centre is a mean and needn't be a level. Weight in a distant band can pull a mark far out, and the centre too.", "Densities of states are of both spins, and are converged to about 5%, except beside narrow peaks and in dips. Those at the Fermi level are averaged over about 0.1 eV, so beside a steep edge they take in its tail.", "The rest of the states lies in shells that aren't named, such as most elements' outer s, or in no orbital, as between the atoms. Most metals' empty p shells aren't projected on, so their neighbours' counts and shares take in part of that weight.", "These states are calculated without spin–orbit coupling, which would split Bi 6p."], "caution": "The crystal's structure or ground state is in some doubt; see the notes after the results.", "values": {"filled_shells": {"Zr 4d": {"electrons_per_atom": 3.1, "centre_eV": -1.43, "lower_mark_eV": -3.4, "upper_mark_eV": -0.3}, "Bi 6s": {"electrons_per_atom": 1.6, "centre_eV": -11.87, "lower_mark_eV": -12.2, "upper_mark_eV": -10.5}, "Bi 6p": {"electrons_per_atom": 3.6, "centre_eV": -3.74, "lower_mark_eV": -5.0, "upper_mark_eV": -1.6}}, "states_at_the_fermi_level_per_eV_per_atom": 0.99, "mean_states_per_eV_per_atom_in_ranges_from_the_fermi_level": {"−1.5 to 0 eV": 1.07, "−0.3 to 0 eV": 0.91, "0 to 0.3 eV": 1.06, "0 to 1.5 eV": 0.93}, "shares_at_the_fermi_level_percent": {"Zr 4d": 87, "Bi 6p": 2, "the rest": 10}, "states_at_the_fermi_level_per_eV_per_atom_of_its_element": {"Zr 4d": 1.03, "Bi 6s": 0.025, "Bi 6p": 0.14}}, "structure": {"cell": {"a": 4.455, "b": 14.46, "c": 4.344}, "sites": [["Zr", "2a", 0, 0, 0], ["Zr", "4i", 0, 0.3296, 0], ["Zr", "4j", 0, 0.17, 0.5], ["Bi", "2c", 0.5, 0, 0.5]], "relaxed_in": "r²SCAN", "starting_structure": "a calculated one from the Alexandria database"}, "ground_state": {"method": "r²SCAN", "program": "our DFT code", "energy_above_hull_meV_per_atom": 54, "magnetic_order": "ferromagnetic"}, "notes_on_the_results": {"notes": ["Within 1.5 eV of the Fermi level the density of states, per eV and atom and averaged over about 0.1 eV, is highest (1.39) at +0.60 eV. It stays above half of that from −2.58 to +0.93 eV, which reaches beyond those 1.5 eV. Within 1.5 eV of the Fermi level it is lowest (0.57) at +1.10 eV.", "The remaining notes are on the crystal's structure and ground state.", "DFT often gives a metal weak moments that the real one lacks, so this one's may not be real."]}, "run_times": {"this_property": ["Our DFT code, r²SCAN single point with density of states (6 atoms, 8×8×8 k-mesh, 3,840-point k-mesh for the density of states, spin-polarised): 54 s on 16 vCPUs (AMD EPYC)."]}}